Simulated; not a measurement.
{"formula": "Ba2Pt6ZnAs", "space_group": "C2/m", "property": "optical response and colour of a metal", "method": {"name": "r²SCAN", "program": "dft", "known_error": "In our tests on 21 metals, its reflectance near 633 nm missed the measured one by 4 percentage points in the median, but by 19 to 28 in copper, TiN and AuAl₂, and in an earlier test by 38 in VN."}, "notes": ["The spectrum is that of independent particles, without local fields or spin–orbit coupling. The free electrons' damping isn't calculated, but taken as 0.1 eV. The transitions between bands are smeared by 0.1 eV, and their lifetimes, which would smooth peaks and dips, are left out.", "A reflectance is a flat surface's at normal incidence, and the colour is that of its mirror reflection in daylight. They and ε are means over polarisations. The film is free-standing and has that mean ε, and the sunlight is AM1.5G. The sphere is far smaller than the wavelength, and a value for a range is a mean over photon energy. The dip is the lowest clear local minimum from 390 to 750 nm, and its place is only rough.", "The lowest plasmon is taken as the first energy at which ε₁ rises through zero with an ε₂ under 2, or under 5 if that zero is sharp. The strongest peak of energy loss can lie far higher. Over 8 eV ε₁ often grazes zero, so the plasmon can be many eV wide, and another zero could have counted. Its energy hasn't been tested against measurement."], "structure": {"cell": {"a": 12.292, "b": 5.654, "c": 8.241, "beta": 130.03}, "sites": [["Ba", "4i", 0.2632, 0, 0.8198], ["Pt", "4i", 0.2467, 0, 0.3715], ["Pt", "8j", 0.0318, 0.239, 0.296], ["Zn", "2a", 0, 0, 0], ["As", "2d", 0, 0.5, 0.5]], "relaxed_in": "r²SCAN", "starting_structure": "a calculated one from the Alexandria database"}, "values": {"unscreened_plasma_energy_of_free_electrons_eV": 3.06, "least_unscreened_plasma_energy_over_polarisations_eV": 1.84, "polarisation_of_plasmon_and_onset": "in the direction in which the crystal conducts best", "lowest_plasmon_eV": 11.41, "interband_onset_eV": null, "reflectance_percent": {"450 nm": 51, "550 nm": 51, "633 nm": 50, "650 nm": 49}, "permittivity_at_633_nm": {"ε1": 6.3, "ε2": 20}, "dip_in_reflectance": {"wavelength_nm": 720, "reflectance_percent": 47}, "interband_ε2": {"0.5 eV": 29, "0.75 eV": 25, "1 eV": 22, "1.25 eV": 20, "1.5 eV": 19, "2 eV": 20, "3 eV": 13, "5 eV": 5.1}, "colour_CIELAB": {"L*": 77, "a*": 0, "b*": 0, "C*": 0}, "sunlight_absorbed_by_an_opaque_piece_percent": 48, "daylight_through_a_10_nm_film_percent": 24, "width_of_hyperbolic_range_eV": 0.0, "absorption_of_a_small_sphere_in_water_um2_per_um3": {"400 to 700 nm": 15, "700 to 1350 nm": 5.7}, "mean_interband_ε2_from_800_to_2500_nm": 22}, "ground_state": {"method": "r²SCAN", "program": "dft", "energy_above_hull_meV_per_atom": 84, "magnetic_order": "none"}, "notes_on_the_results": {"notes": ["The free electrons' plasma energy is 3.06 eV (3.6 along b, 3.4 at 9° from a and 1.8 nearly perpendicular to the ab plane). The plasmon is given for light polarised in the direction in which the crystal conducts best. That polarisation's ε₁ first rises through zero at 1.00 eV, but with an ε₂ of 22 that is too damped to count as a plasmon. The lowest zero that is sharp, or has little loss, is the plasmon at 11.41 eV.", "For light polarised in the direction in which the crystal conducts best, the ε₂ of the transitions between bands is already over 1 at 0.3 eV, the lowest energy that is looked at, so no onset is given. A clear window, in which it stays under 1 just above the plasmon, is looked for only where the plasmon lies under 5 eV.", "At 633 nm, depending on the polarisation, the reflectance runs from 47 to 52%, a contrast of 5 points.", "The absorption of a small sphere of it in water has no strong, clear peak between 0.5 and 5 eV, but rises to 74 μm² per μm³ by 5 eV. The sphere's plasmon needs ε₁ near −3.5 and a small ε₂.", "From 4.88 eV to 6.07 eV, ε₁ is negative for one polarisation and positive for another, and that is the widest of several such stretches. But to count as hyperbolic it has to be larger in size than ε₂ in both, and no such range is 0.05 eV wide. Within that stretch it comes nearest at 5.07 eV, where ε is −0.66 + 4.8i along b and 0.65 + 4.6i nearly perpendicular to the bc plane."]}, "run_times": {"this_property": ["r²SCAN single point with independent-particle optics (10 atoms, 288 k-points, 144-point k-mesh for the optics, 181 bands, k·p interpolation between the k-points): 59 s on 16 vCPUs (AMD EPYC)."]}}